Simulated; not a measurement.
{"formula": "CaNb10O18", "space_group": "Pc", "property": "spin–orbit splittings at the band edges", "method": {"name": "r²SCAN with spin–orbit coupling", "program": "dft", "known_error": "In our tests on 11 semiconductors with no atom heavier than tellurium, r²SCAN's split-off energies were typically 5% under the measured ones (in Carrier and Wei, arXiv:cond-mat/0403409), while its gaps are usually too narrow, and its spin splittings have had only one test against measurement (Sakano et al., arXiv:1205.3005)."}, "notes": ["The bands, and so the gap, were made self-consistent with spin–orbit coupling, with no atom moved.", "Coordinates of k are in the reciprocal axes of the conventional cell."], "caution": "The crystal's structure or ground state is in some doubt; see the notes after the results.", "values": {"r²SCAN_gap_without_the_coupling_eV": 0.37, "r²SCAN_gap_with_the_coupling_eV": 0.37, "valence_top_at": "zone-boundary point k = (0.5, 0, 0)", "conduction_bottom_at": "Γ", "valence_spin_splitting_meV": 0, "valence_spin_splitting_coefficient_α_eV_Å": "under 0.05", "conduction_spin_splitting_meV": 0, "conduction_spin_splitting_coefficient_α_eV_Å": "under 0.05"}, "structure": {"cell": {"a": 7.862, "b": 9.215, "c": 10.378, "beta": 110.84}, "sites": [["Ca", "2a", 0, 0.2236, 0], ["Nb", "2a", 0.0108, 0.3665, 0.3055], ["Nb", "2a", 0.0145, 0.137, 0.6392], ["Nb", "2a", 0.1939, 0.3833, 0.5919], ["Nb", "2a", 0.2072, 0.1233, 0.4522], ["Nb", "2a", 0.4159, 0.1365, 0.2388], ["Nb", "2a", 0.4181, 0.3736, 0.9114], ["Nb", "2a", 0.6003, 0.126, 0.0293], ["Nb", "2a", 0.6131, 0.3648, 0.7019], ["Nb", "2a", 0.8174, 0.3788, 0.4898], ["Nb", "2a", 0.8314, 0.1183, 0.3498], ["O", "2a", 0.005, 0.4747, 0.1135], ["O", "2a", 0.0192, 0.0248, 0.83], ["O", "2a", 0.2058, 0.2355, 0.2721], ["O", "2a", 0.2068, 0.0095, 0.1147], ["O", "2a", 0.2093, 0.4965, 0.9298], ["O", "2a", 0.2182, 0.263, 0.7725], ["O", "2a", 0.3907, 0.2482, 0.0706], ["O", "2a", 0.4119, 0.2521, 0.5788], ["O", "2a", 0.4284, 0.0048, 0.4029], ["O", "2a", 0.4279, 0.4881, 0.7431], ["O", "2a", 0.5974, 0.4964, 0.54], ["O", "2a", 0.5979, 0.01, 0.2001], ["O", "2a", 0.6129, 0.2484, 0.3635], ["O", "2a", 0.6347, 0.2553, 0.8739], ["O", "2a", 0.8125, 0.2339, 0.1674], ["O", "2a", 0.8123, 0.4949, 0.8238], ["O", "2a", 0.8132, 0.2607, 0.6654], ["O", "2a", 0.8215, 0.0091, 0.0113]], "relaxed_in": "r²SCAN", "starting_structure": "a guess, made by putting other elements into another crystal's structure, and relaxing or resizing it with learned potentials"}, "ground_state": {"method": "r²SCAN", "program": "dft", "energy_above_hull_meV_per_atom": 1, "magnetic_order": "none"}, "notes_on_the_results": {"notes": ["Without the coupling, neither edge is a threefold level that lies clear of the other bands, so no split-off energy is given.", "Spins at the valence edge: the band's two branches lie within 1 meV of each other. Near the zone-boundary point k = (0.5, 0, 0) they have no splitting that is linear in k, or one with a coefficient under 0.05 eV Å. The fit gives about 0.005, which is too small to be resolved here.", "Spins at the conduction edge: the band's two branches lie within 1 meV of each other. Near Γ they have no splitting that is linear in k, or one with a coefficient under 0.05 eV Å. The fit gives about 0.005, which is too small to be resolved here.", "The remaining notes are on the crystal's structure and ground state.", "The crystal's relaxation began in space group P1 with 58 atoms in the primitive cell, and ended within 0.03 Å of the higher symmetry of space group Pc.", "In r²SCAN, a gap as narrow as this crystal's is often half the real one, or less."]}, "run_times": {"this_property": ["r²SCAN+SOC single point with band energies (58 atoms, 24 k-points, with a search for the band edges over many further k-points): 14 min on 16 vCPUs (Intel Xeon)."]}}